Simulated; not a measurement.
{"formula": "In2TeSe2", "space_group": "I4_1md", "property": "electronic permittivity and Born charges", "method": {"name": "HSE06 perturbation theory, with the ions held, on the structure from r²SCAN+rVV10", "program": "dft", "known_error": "In our tests of HSE06 on 19 crystals without moments, the electronic permittivity was typically 2% from the measured one, and at worst 35% too low."}, "notes": ["Those differ slightly, which adds to the error of any difference between the runs, and can by itself fail a check.", "The indices and the reflectance, at normal incidence, hold well below the gap and above the vibrations, and the polarisability is by Clausius and Mossotti's relation. A single permittivity is a mean over directions, and the single index and the reflectance follow from the mean electronic permittivity. The principal indices are listed lowest first, and the birefringence is their spread.", "Tensors have x along a and y in the plane of a and b, and a Born tensor is that of the atom at its site's listed position, with a row for each direction of the field.", "The structure's stability wasn't tested in HSE06.", "The values leave out spin–orbit coupling.", "The remaining notes are on the crystal's structure and ground state.", "The gap in r²SCAN+rVV10 is typically 20 to 30% too narrow, by our tests.", "With spin–orbit coupling a gap in r²SCAN+rVV10 is usually too narrow, so it needn't be nearer the real one than the gap without."], "caution": "Some of these results are doubtful; see the notes after them.", "values": {"electronic_permittivity": 5.76, "refractive_index": 2.4, "principal_refractive_indices": [2.354, 2.423, 2.423], "birefringence": 0.069, "reflectance_below_the_gap": 0.17, "electronic_polarisability_Å3_per_formula_unit": 24.8, "electronic_permittivity_tensor": [[5.87, 0, 0], [0, 5.87, 0], [0, 0, 5.54]], "born_charges_e": [{"site": "In", "mean": 2.51, "tensor": [[1.77, 0, 0], [0, 3.47, 0.21], [0, 0.75, 2.3]]}, {"site": "Te", "mean": -1.31, "tensor": [[-2.29, 0, 0], [0, -0.7, 0], [0, 0, -0.95]]}, {"site": "Se", "mean": -1.86, "tensor": [[-2.15, 0, 0], [0, -1.6, -0.58], [0, -0.59, -1.83]]}]}, "structure": {"cell": {"a": 7.698, "c": 11.441}, "sites": [["In", "8b", 0, 0.2301, 0], ["Te", "4a", 0, 0, 0.5944], ["Se", "8b", 0, 0.2458, 0.2265]], "relaxed_in": "r²SCAN+rVV10", "starting_structure": "a calculated one, made by putting other elements into a structure from the Materials Project or the Crystallography Open Database and relaxing it with the learned potential PET-OMat"}, "ground_state": {"method": "r²SCAN+rVV10", "program": "dft", "energy_above_hull_meV_per_atom": 9, "magnetic_order": "none"}, "notes_on_the_results": {"notes": ["The field's k-mesh was a little too coarse. So HSE06's response is corrected by two thirds of the change that r²SCAN shows from that mesh to a converged one, since HSE06's electronic permittivity changed by about that share in our tests. Uncorrected, the mean electronic permittivity is 5.58."]}, "run_times": {"this_property": ["HSE06 single point (10 atoms, 16 k-points): 19 s on 16 vCPUs (AMD EPYC).", "HSE06 DFPT permittivity and Born charges with their ground state (10 atoms, 16 k-points): 6.1 min on 16 vCPUs (AMD EPYC).", "r²SCAN DFPT permittivity and Born charges with their ground state (10 atoms, 16 k-points): 2.1 min on 4 vCPUs (AMD EPYC).", "r²SCAN DFPT permittivity and Born charges with their ground state (10 atoms, 75 k-points, 75-point k-mesh for the density and further k-points of its own for the field's response): 31 s on 16 vCPUs (AMD EPYC).", "Together these used 2.0 vCPU-hours."]}}